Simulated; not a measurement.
{"formula": "ZrNiSn", "space_group": "F-43m", "property": "relaxed structure and ground state", "method": {"name": "RPBE", "program": "dft", "in_general": "The crystal is relaxed with density functional theory in a plane-wave PAW code, using RPBE, a GGA functional, with spin. DFT starts from a learned potential's guess (PET-MAD or PET-OMat) where that lies near the starting structure, and from the starting structure too where the guess goes far. A few collinear magnetic orders are tried wherever a moment survives, and the relaxation keeps the starting symmetry unless such an order lowers it. All this is at 0 K, for perfectly ordered crystals, without zero-point energy, spin–orbit coupling, a Hubbard U or long-range dispersion forces."}, "values": {"volume_Å3_per_atom": 19.82, "density_g_per_cm3": 7.5, "formation_energy_eV_per_atom": -0.658, "band_gap_eV": 0.5, "least_direct_gap_eV": 0.93, "magnetic_order": "none"}, "structure": {"cell": {"a": 6.196}, "sites": [["Zr", "4a", 0, 0, 0], ["Ni", "4c", 0.25, 0.25, 0.25], ["Sn", "4b", 0.5, 0.5, 0.5]], "relaxed_in": "RPBE", "starting_structure": "a calculated one from the Materials Project", "before_relaxation": {"space_group": "F-43m", "cell": {"a": 6.115}, "sites": [["Zr", "4a", 0, 0, 0], ["Ni", "4c", 0.25, 0.25, 0.25], ["Sn", "4b", 0.5, 0.5, 0.5]]}}, "notes_on_the_results": {"notes": ["Relaxed ZrNiSn: space group F-43m, 3 atoms in the primitive cell, 19.82 Å³ per atom, 7.50 g/cm³", "Neighbours: Zr has 4 Ni at 2.68 Å and 6 Sn at 3.10 Å. Ni has 4 Zr at 2.68 Å and 4 Sn at 2.68 Å. Sn has 4 Ni at 2.68 Å and 6 Zr at 3.10 Å.", "Formation energy: −0.658 eV per atom, from hcp Zr (space group P6_3/mmc), ferromagnetic fcc Ni (space group Fm-3m) and grey Sn (space group Fd-3m).", "Magnetism: no moments survive from a start with parallel spins.", "Band gap (RPBE): 0.50 eV, indirect, from Γ to X. The least direct gap is 0.93 eV, at X."]}, "run_times": {"this_calculation": ["RPBE single point, 3 runs (3 atoms): from 3 s (864 k-points) to 6 s (6×6×6 k-mesh, spin-polarised) on 4 vCPUs, summing to 12 s.", "RPBE relaxation (3 atoms, 7×7×7 k-mesh, 5 steps): 10 s on 4 vCPUs (Intel Xeon).", "RPBE single point with band energies, 3 runs (3 atoms, 7×7×7 k-mesh): from 3 s (bands at 12 k-points) to 5 s (bands at 73 k-points) on 4 vCPUs (AMD EPYC), summing to 11 s.", "Together these used 2.2 vCPU-minutes."]}}